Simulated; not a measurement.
{"fragment": "SiOC(CF3)(CHC(CF3)(O))", "formula": "SiC5HO2F6", "face": "Ir(100)", "about": "Part of a network of reactions for the thermal atomic layer deposition of Ir on itself. The slab was cut from the crystal at rev-vdW-DF2's lattice (a = 3.859 Å), and is 7.7 Å thick, with its lowest 60% of atoms held. In rev-vdW-DF2 its surface energy is 22% above that of the lowest face that was tried, (111). In rev-vdW-DF2's tests of this slab with Cl, CO and an adatom, a finer k-mesh than the energies' moved an energy of adsorption by up to 0.009 eV (0.5%), a wider cell (where the site was the same) by 0.02 eV (0.9%), and more held layers by 0.06 eV (3.3%), where the percentages are of those energies' mean size. This face is as it was cut. A real clean Ir(100) takes on a denser, nearly hexagonal top layer, which many adsorbates undo, and which wasn't calculated.", "method": "Plane-wave PAW DFT. rev-vdW-DF2 made the structures and vibrations, from starts that learned potentials proposed, and r²SCAN+rVV10, optB88-vdW and RPBE are single points on those structures. optB88-vdW is close kin to rev-vdW-DF2, so their agreement shows little, and RPBE has no dispersion, so it binds large fragments too weakly. A star marks what is adsorbed. Each fragment is alone in its cell on a clean face, where a film that grows is crowded and rough. Energies are electronic, with no zero-point energy unless they say so. The slab is Ir125, with its lowest 75 atoms held, in a cell of 1.86 nm² by 27.5 Å, with a dipole correction. Its k-mesh is 2×2 shifted for structures and 3×3 shifted for energies, which are extrapolated from a Gaussian smearing of 0.2 eV. Each energy had a search for lower electronic states. rev-vdW-DF2's also tested for a magnet, and the other methods have spin only where it found one. Free molecules and solids were relaxed in rev-vdW-DF2 too, in cells and meshes of their own, and each method has one cutoff for them and the slab. Atoms count as bonded within 1.22 times the sum of their covalent radii plus 0.1 Å, and hollows of different stacking aren't told apart. Wavenumbers are with the slab held still, so by the reduced mass the stretch of a bond to one of its atoms is too low, by up to about half where that atom is much the lighter.", "search": "The learned potential PET-MAD relaxed 112 starts, which were made by docking it at random sites. It then tried 96 changes to the lowest. Another learned potential relaxed 144 more starts. DFT relaxed 4 of the proposed structures.", "known_errors": ["Against 9 binding energies of H, O and small molecules on Ru, Rh and Ir, derived from measurements, the mean absolute error was 0.33 eV (29% of the mean size) in rev-vdW-DF2, 0.49 (43%) in r²SCAN+rVV10, 0.33 (29%) in optB88-vdW and 0.29 (25%) in RPBE. In rev-vdW-DF2, all of them were too strong. RPBE's error is mostly that of NH₃ and two alkanes, which it binds too weakly or not at all. In rev-vdW-DF2, 7 differences between them of over 0.2 eV (0.61 on average) were 25% off, and 100% had the right sign. So rev-vdW-DF2 missed our pass mark (0.2 eV and 25%, with differences under 50% off and 85% right in sign). Trends between faces are barely tested. No measured case had a halogen, a precursor or a large ligand, or was on Mo or a compound.", "A random 75 early fragments were searched again, about three times as hard and from another seed. In rev-vdW-DF2 that found a state over 0.1 eV lower (3% of a mean formation energy) in 6 of them, by at most 0.8 eV. The larger ones among them had had about 50 to 65 starts on PET-MAD, where later ones have 112."], "first_starts_that_became_something_else_on_PET-MAD": {"cyclo[C(CF3)(CHC(CF3)(O))OSi]*": 48, "hfac* + Si*": 10, "cyclo[C(CF3)CHC(CF3)OSiO]*": 3, "SiC(CF3)(CHC(CF3)(O))(O)*": 2, "others": 16}, "formation_energy_eV": {"reaction": "2 H2O(g) + 5 CH4(g) + SiH4(g) + 6 HF(g) → SiOC(CF3)(CHC(CF3)(O))* + 16.5 H2(g)", "rev-vdW-DF2": 5.9, "r²SCAN+rVV10": 6.04, "optB88-vdW": 5.79, "RPBE": 9.4, "range": "3.61 eV, 53% of their mean size (0.25 eV without RPBE)", "signs": "agree"}, "in_rev-vdW-DF2": {"bonded": "O to 1 Ir; C to 1 Ir (×2); Si to 4 Ir", "bonds_to_the_slab_Å": {"O1–Ir(s)": [2.07], "C2–Ir(s)": [2.11], "C3–Ir(s)": [2.15], "Si7–Ir(s)": [2.35, 2.38, 2.39, 2.4]}, "own_bonds_Å": {"O1–C2": 1.35, "C2–C3": 1.64, "C3–C5": 1.44, "C5–O6": 1.3, "O6–Si7": 1.76, "C5–C8": 1.53, "C8–F9": 1.34, "C8–F10": 1.35, "C8–F11": 1.34, "C2–C12": 1.55, "C12–F13": 1.35, "C12–F14": 1.35, "C12–F15": 1.36}, "bader_charge_e": 0.4, "bader_charges_e": {"O1": -0.96, "C2": 0.55, "C3": -0.11, "C5": 0.72, "O6": -1.27, "Si7": 1.55, "C8": 1.81, "F9": -0.62, "F10": -0.61, "F11": -0.61, "C12": 1.76, "F13": -0.64, "F14": -0.64, "F15": -0.62}, "work_function_eV": {"clean": 5.81, "with_it": 5.84}, "d_band_centre_of_the_bonded_atoms_when_clean_eV": -2.03, "largest_move_of_a_slab_atom_Å": 0.21, "wavenumbers_cm-1": "27 46 57 59 81 92 113 143 170 180 218 238 251 296 298 312 360 385 398 411 482 496 510 524 559 593 623 665 687 706 735 818 847 974 1055 1061 1089 1097 1109 1143 1153 1204 1318 1361 3004", "poses_and_their_eV_above_it_on_the_structures_mesh": [["O to 1 Ir; C to 1 Ir (×2); Si to 4 Ir", 0.0], ["O to 2 Ir; C to 1 Ir (×2); Si to 4 Ir", 0.02]], "structure_Å": "O1 0.00 0.00 1.96; C2 -0.08 -1.35 1.98; C3 1.32 -2.18 2.17; H4 0.97 -3.19 2.40; C5 2.22 -1.76 3.20; O6 3.13 -0.84 3.06; Si7 3.62 -0.59 1.39; C8 2.30 -2.43 4.58; F9 1.38 -3.40 4.72; F10 3.52 -2.98 4.73; F11 2.12 -1.52 5.56; C12 -1.06 -1.77 3.10; F13 -2.27 -1.20 2.93; F14 -1.23 -3.11 3.18; F15 -0.59 -1.35 4.30; Ir(s) -0.50 0.71 0.09; Ir(s) -0.54 -2.02 0.03; Ir(s) 2.16 -2.07 0.19; Ir(s) 2.23 0.77 0.01; Ir(s) 4.98 -2.04 0.06; Ir(s) 5.00 0.76 0.05"}, "doubts": ["Some of these results are doubtful; see the notes after them."], "notes_on_the_results": {"doubts": ["In DFT 1 of its 4 starts didn't stay whole, and the lowest of those became cyclo[C(CF3)(CHC(CF3)(O))OSi]*, so this minimum may be a high and short-lived one, whose energy is no guide to how strongly the face binds it."]}, "run_times": ["a search for a fragment's poses with the learned potential PET-MAD (140 atoms): 1,498 s on 16 vCPUs (Intel Xeon).", "relaxations with a learned potential, and not DFT (140 atoms): 34 s on one shared H100.", "rev-vdW-DF2 relaxation of a slab, 5 runs (125 to 140 atoms): 186 to 1,155 s each on 16 vCPUs (Intel Xeon).", "a run of the DFT code that needed more memory, 3 runs (125 to 140 atoms): 260 to 365 s each on 16 vCPUs (AMD EPYC, Intel Xeon).", "rev-vdW-DF2 single point on a slab, with a search for lower electronic states, 3 runs (125 to 140 atoms): 631 to 1,316 s each on 32 vCPUs (AMD EPYC, Intel Xeon).", "r²SCAN+rVV10 single point on a slab, with a search for lower electronic states, 2 runs (125 to 140 atoms): 493 to 524 s each on 16 vCPUs (AMD EPYC).", "optB88-vdW single point on a slab, with a search for lower electronic states, 2 runs (125 to 140 atoms): 178 to 268 s each on 16 vCPUs (AMD EPYC).", "RPBE single point on a slab, with a search for lower electronic states, 2 runs (125 to 140 atoms): 165 to 252 s each on 16 vCPUs (AMD EPYC, Intel Xeon).", "rev-vdW-DF2 single point on a slab, with a search for lower electronic states (125 atoms): 92 s on 16 vCPUs (AMD EPYC).", "rev-vdW-DF2 force constants of an adsorbate by finite differences in the DFT code, 3 runs (140 atoms): 1,396 to 3,142 s each on 16 vCPUs (AMD EPYC, Intel Xeon)."]}